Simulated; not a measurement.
{"formula": "Ca4SbTe2I", "space_group": "I4/mmm", "property": "electric field gradients and quadrupole couplings", "method": {"name": "r²SCAN+rVV10", "program": "dft", "known_error": "In our tests on 74 crystals, 83 quadrupole couplings of various elements lay typically 10% from the measured ones, and within 25% four times in five, though small ones can be far off."}, "notes": ["The gradients are for atoms at rest. Vzz is the tensor's principal value of largest size. A coupling is the size of eQVzz/h, for the isotope's tabulated quadrupole moment Q (Stone, IAEA, INDC(NDS)-0833, 2021). A site's number counts its element's sites in the structure's order.", "Spin–orbit coupling is left out, which can move the gradients at and beside Sb, Te and I. In our tests it moved some heavy elements' by next to nothing, and Bi's in Bi₂Se₃ by over half.", "The remaining notes are on the crystal's structure and ground state.", "The gap in r²SCAN+rVV10 is typically 20 to 30% too narrow, by our tests.", "With spin–orbit coupling a gap in r²SCAN+rVV10 is usually too narrow, so it needn't be nearer the real one than the gap without."], "caution": "Some of these results are doubtful; see the notes after them.", "structure": {"cell": {"a": 6.35, "c": 12.904}, "sites": [["Ca", "4c", 0, 0.5, 0], ["Ca", "4e", 0, 0, 0.234], ["Sb", "2a", 0, 0, 0], ["Te", "4d", 0, 0.5, 0.25], ["I", "2b", 0, 0, 0.5]], "relaxed_in": "r²SCAN+rVV10", "starting_structure": "a calculated one from the Alexandria database"}, "values": {"sites": {"Ca1": {"Vzz_1e21_V_per_m2": -3.09, "asymmetry": 0.93, "isotope": "43Ca", "quadrupole_coupling_size_MHz": 3.05, "highest_NQR_line_MHz": 0.592}, "Ca2": {"Vzz_1e21_V_per_m2": 0.33, "asymmetry": 0.0, "isotope": "43Ca", "quadrupole_coupling_size_MHz": 0.33, "highest_NQR_line_MHz": 0.071}, "Sb": {"Vzz_1e21_V_per_m2": -7.49, "asymmetry": 0.0, "isotope": "121Sb", "quadrupole_coupling_size_MHz": 98.4, "highest_NQR_line_MHz": 29.5}, "Te": {"Vzz_1e21_V_per_m2": 1.94, "asymmetry": 0.0}, "I": {"Vzz_1e21_V_per_m2": 1.16, "asymmetry": 0.0, "Vzz_axis": "along c (towards a neighbouring Ca)", "isotope": "127I", "quadrupole_coupling_size_MHz": 19.3, "highest_NQR_line_MHz": 5.78}}}, "ground_state": {"method": "r²SCAN+rVV10", "program": "dft", "energy_above_hull_meV_per_atom": 14, "magnetic_order": "none"}, "notes_on_the_results": {"notes": ["By Löwdin's projections, I's p orbital along the axis of Vzz holds 1.80 electrons, and the two across it 1.78 each on average. These counts move charge from anions to cations, so they compare only between sites with like neighbours, and to about 0.03 electron. In our tests an imbalance of under 0.2 electron followed the gradient poorly.", "Where the asymmetry is near 1, Vzz's sign and axis say little."]}, "run_times": {"this_property": ["r²SCAN+rVV10 single point with electric field gradients (8 atoms, 147 k-points): 35 s on 4 vCPUs (Intel Xeon).", "r²SCAN+rVV10 single point (8 atoms, 147 k-points): 29 s on 4 vCPUs (Intel Xeon).", "Together these used 4.3 vCPU-minutes."]}}